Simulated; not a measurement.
{"formula": "Rb2KUBr8", "space_group": "P2/m", "property": "band gap", "method": {"name": "HSE06, without phonons or spin–orbit coupling", "program": "dft", "known_error": "We have no test on such magnets, and in our tests on four magnetic dioxides of actinides HSE06 missed the measured gap by 0.3 eV on average."}, "notes": ["The least direct gap is taken within one spin.", "HSE06 with spin–orbit coupling isn't set up here for magnets.", "Spin–orbit coupling, which is left out, splits a partly filled f shell, and may change this gap markedly.", "Coordinates of k are in the reciprocal axes of the conventional cell.", "The remaining notes are on the crystal's structure and ground state.", "The ground state's moments on uranium are the spins alone, without the orbital moments that spin–orbit coupling brings. The real moments on uranium, and their order, may be quite different, or they may vanish.", "The ground state's two gaps alone don't show whether spin–orbit coupling has inverted the bands.", "r²SCAN+U can choose the wrong magnetic order, or give one to a crystal that really has none."], "caution": "The crystal's structure or ground state is in some doubt; see the notes after the results.", "structure": {"cell": {"a": 6.657, "b": 9.97, "c": 8.115, "beta": 95.81}, "sites": [["Rb", "2i", 0, 0.2389, 0], ["K", "1g", 0.5, 0, 0.5], ["U", "1h", 0.5, 0.5, 0.5], ["Br", "2m", 0.1014, 0, 0.2645], ["Br", "2n", 0.1539, 0.5, 0.2947], ["Br", "4o", 0.3559, 0.3064, 0.6885]], "relaxed_in": "r²SCAN+U (U = 1 eV on uranium)", "starting_structure": "a calculated one from the Alexandria database"}, "values": {"band_gap_eV": 1.24, "gap_type": "indirect, but nearly direct", "valence_top_at": "zone-boundary point k = (0, 0.5, 0)", "conduction_bottom_at": "zone-boundary point k = (0.5, 0, 0)", "least_direct_gap_eV": 1.27, "least_direct_gap_at": "zone-boundary point k = (0, 0.5, 0)", "band_gap_with_spin_orbit_eV": null, "sizes_of_the_largest_moments_within_atomic_spheres_μB": {"U": 1.17}}, "ground_state": {"method": "r²SCAN+U", "program": "dft", "energy_above_hull_meV_per_atom": 99, "band_gap_eV": 0.35, "band_gap_with_spin_orbit_eV": 0.22, "magnetic_order": "ferromagnetic", "kind_of_order_is_decided_in_this_method": false}, "notes_on_the_results": {"notes": ["Both edges belong to the majority spin.", "The remaining notes are on the crystal's structure and ground state.", "The crystal's relaxation moved far from the starting structure.", "The magnetic order is undecided, since the lowest states are too close to rank with confidence."]}, "run_times": {"this_property": ["HSE06 single point with band energies, 2 runs (12 atoms, 20 k-points, bands at 7 k-points, spin-polarised): 3.1 to 3.9 min each on 32 vCPUs (AMD EPYC).", "PBEsol+U single point, 3 runs (12 atoms, 6 k-points, spin-polarised): 7 to 40 s each on 4 vCPUs (AMD EPYC), summing to 63 s.", "PBEsol+U search for the lowest filling of the orbitals (12 atoms, 6 k-points, spin-polarised, light settings): 83 s on 4 vCPUs (AMD EPYC).", "Together these used 3.9 vCPU-hours."]}}